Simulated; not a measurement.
{"formula": "Ti3Ta2Nb3", "space_group": "Immm", "property": "orbital make-up of the electronic states", "method": {"name": "r²SCAN, with Löwdin's projections of the states", "program": "our DFT code", "known_error": "In our tests on 61 crystals, our DFT code and VASP agreed within 0.05 eV on a centre and 1 point on a share nine times in ten, but another choice of orbitals often changes a share by 10 to 60% of itself, and typically moves a centre by 0.1 eV, or by 0.3 for an early metal's d and 0.7 for a metal's p."}, "notes": ["Our DFT code projects the states on free atoms' orbitals, made orthogonal by Löwdin's method, and our own script averages over energy, so counts and shares are approximate.", "A shell's centre is the mean energy of the middle 80% of its filled states, over all its element's atoms, and its marks are the means around their 10% and 90% points. Its count includes its share of the bonds, so a formally empty shell has one too.", "Energies are from the Fermi level, and states are counted down to −17 eV. A shell may have gaps between its marks, so its centre is a mean and needn't be a level. Weight in a distant band can pull a mark far out, and the centre too.", "Densities of states are of both spins, and are converged to about 5%, except beside narrow peaks and in dips. Those at the Fermi level are averaged over about 0.1 eV, so beside a steep edge they take in its tail.", "The rest of the states lies in shells that aren't named, such as most elements' outer s, or in no orbital, as between the atoms. Most metals' empty p shells aren't projected on, so their neighbours' counts and shares take in part of that weight.", "These states are calculated without spin–orbit coupling, which would split Ta 5d.", "The remaining notes are on the crystal's structure and ground state.", "r²SCAN can give a metal moments that are too large, or that the real one lacks, and can choose the wrong order."], "caution": "The crystal's structure or ground state is in some doubt; see the notes after the results.", "values": {"filled_shells": {"Ti 3d": {"electrons_per_atom": 2.8, "centre_eV": -1.23, "lower_mark_eV": -2.8, "upper_mark_eV": -0.2}, "Ta 5d": {"electrons_per_atom": 4.1, "centre_eV": -1.71, "lower_mark_eV": -3.4, "upper_mark_eV": -0.3}, "Nb 4d": {"electrons_per_atom": 4.4, "centre_eV": -1.59, "lower_mark_eV": -3.1, "upper_mark_eV": -0.4}}, "states_at_the_fermi_level_per_eV_per_atom": 1.4, "mean_states_per_eV_per_atom_in_ranges_from_the_fermi_level": {"−1.5 to 0 eV": 1.49, "−0.3 to 0 eV": 1.5, "0 to 0.3 eV": 1.33, "0 to 1.5 eV": 0.84}, "shares_at_the_fermi_level_percent": {"Ti 3d": 33, "Nb 4d": 33, "Ta 5d": 19, "the rest": 15}, "states_at_the_fermi_level_per_eV_per_atom_of_its_element": {"Ti 3d": 1.24, "Ta 5d": 1.06, "Nb 4d": 1.22}}, "structure": {"cell": {"a": 3.316, "b": 4.675, "c": 18.379}, "sites": [["Ti", "2a", 0, 0, 0], ["Ti", "4j", 0.5, 0, 0.3735], ["Ta", "4i", 0, 0, 0.2471], ["Nb", "2c", 0.5, 0.5, 0], ["Nb", "4j", 0.5, 0, 0.1244]], "relaxed_in": "r²SCAN", "starting_structure": "a calculated one from the Alexandria database"}, "ground_state": {"method": "r²SCAN", "program": "our DFT code", "energy_above_hull_meV_per_atom": 79, "magnetic_order": "antiferromagnetic"}, "notes_on_the_results": {"notes": ["Within 1.5 eV of the Fermi level the density of states, per eV and atom and averaged over about 0.1 eV, is highest (1.60) at −0.30 eV. It stays above half of that from −1.68 to +0.83 eV, which reaches beyond those 1.5 eV. Within 1.5 eV of the Fermi level it is lowest (0.31) at +1.40 eV.", "The remaining notes are on the crystal's structure and ground state.", "In its magnetic order, a distortion strains the crystal by up to 1.1%, which is averaged out in the structure that is given."]}, "run_times": {"this_property": ["Our DFT code, r²SCAN single point with density of states (16 atoms, 384 k-points, 2,250-point k-mesh for the density of states, spin-polarised): 3.8 min on 16 vCPUs (AMD EPYC)."]}}